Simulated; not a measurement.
{"formula": "Mg2GeO4", "space_group": "Imma", "property": "orbital make-up of the electronic states", "method": {"name": "r²SCAN, with Löwdin's projections of the states", "program": "our DFT code", "known_error": "In our tests on 61 crystals, our DFT code and VASP agreed within 0.05 eV on a centre and 1 point on a share nine times in ten, but another choice of orbitals often changes a share by 10 to 60% of itself, and typically moves a centre by 0.1 eV, or by 0.3 for an early metal's d and 0.7 for a metal's p."}, "notes": ["Our DFT code projects the states on free atoms' orbitals, made orthogonal by Löwdin's method, and our own script averages over energy, so counts and shares are approximate.", "A shell's centre is the mean energy of the middle 80% of its filled states, over all its element's atoms, and its marks are the means around their 10% and 90% points. Its count includes its share of the bonds, so a formally empty shell has one too.", "What a shell has below the lowest energy that is counted, as in the 2s bands of N, O and F, is left out, so its count can be short.", "Energies are from the valence-band top, and states are counted down to −12 eV, or −17 for Ge 4s. A shell may have gaps between its marks, so its centre is a mean and needn't be a level. Weight in a distant band can pull a mark far out, and the centre too.", "The shares of the highest filled and the lowest empty state are means over any states that are degenerate with them. Those within 0.3 eV can differ, since a flatter band nearby can outweigh that state.", "The remaining notes are on the crystal's structure and ground state.", "The gap in r²SCAN is typically 20 to 30% too narrow, by our tests."], "caution": "Some of these results are doubtful; see the notes after them.", "values": {"filled_shells": {"Ge 4s": {"electrons_per_atom": 0.6, "centre_eV": -6.91, "lower_mark_eV": -8.1, "upper_mark_eV": -6.1}, "Ge 4p": {"electrons_per_atom": 0.9, "centre_eV": -4.02, "lower_mark_eV": -5.0, "upper_mark_eV": -2.6}, "O 2p": {"electrons_per_atom": 5.3, "centre_eV": -2.02, "lower_mark_eV": -4.9, "upper_mark_eV": -0.4}}, "shares_within_0.3_eV_of_the_valence_band_top_percent": {"O 2p": 98, "the rest": 2}, "shares_within_0.3_eV_of_the_conduction_band_bottom_percent": {"Ge 4s": 24, "O 2p": 13, "the rest": 63}, "shares_of_the_highest_filled_state_percent": {"O 2p": 99, "the rest": 1}, "shares_of_the_lowest_empty_state_percent": {"Ge 4s": 24, "O 2p": 10, "the rest": 66}}, "structure": {"cell": {"a": 5.891, "b": 5.871, "c": 8.355}, "sites": [["Mg", "4c", 0.25, 0.25, 0.25], ["Mg", "4e", 0, 0.25, 0.6396], ["Ge", "4a", 0, 0, 0], ["O", "8h", 0, 0.0141, 0.2208], ["O", "8i", 0.2221, 0.25, 0.0007]], "relaxed_in": "r²SCAN", "starting_structure": "a guess, made by putting other elements into another crystal's structure, and relaxing or resizing it with learned potentials"}, "ground_state": {"method": "r²SCAN", "program": "our DFT code", "energy_above_hull_meV_per_atom": 52, "magnetic_order": "none"}, "notes_on_the_results": {"notes": ["The rest of the states lies in shells that aren't named, such as most elements' outer s, or in no orbital, as between the atoms. At the conduction-band bottom it is so large that the named shells are a poor description. Most metals' empty p shells aren't projected on, so their neighbours' counts and shares take in part of that weight.", "The remaining notes are on the crystal's structure and ground state.", "The crystal lies 52 meV per atom above another structure of this formula, a measured one (COD 9010486) in space group Fd-3m."]}, "run_times": {"this_property": ["Our DFT code, r²SCAN single point with density of states (14 atoms, 6×6×6 k-mesh, 13×13×13 k-mesh for the density of states): 16 s on 16 vCPUs (AMD EPYC)."]}}